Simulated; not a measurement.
{"formula": "Ti2S3", "space_group": "P2_1/m", "property": "orbital make-up of the electronic states", "method": {"name": "r²SCAN, with Löwdin's projections of the states", "program": "our DFT code", "known_error": "In our tests on 61 crystals, our DFT code and VASP agreed within 0.05 eV on a centre and 1 point on a share nine times in ten, but another choice of orbitals often changes a share by 10 to 60% of itself, and typically moves a centre by 0.1 eV, or by 0.3 for an early metal's d and 0.7 for a metal's p."}, "notes": ["Our DFT code projects the states on free atoms' orbitals, made orthogonal by Löwdin's method, and our own script averages over energy, so counts and shares are approximate.", "A shell's centre is the mean energy of the middle 80% of its filled states, over all its element's atoms, and its marks are the means around their 10% and 90% points. Its count includes its share of the bonds, so a formally empty shell has one too.", "Energies are from the Fermi level, and states are counted down to −17 eV. A shell may have gaps between its marks, so its centre is a mean and needn't be a level. Weight in a distant band can pull a mark far out, and the centre too.", "Densities of states are of both spins, and are converged to about 5%, except beside narrow peaks and in dips. Those at the Fermi level are averaged over about 0.1 eV, so beside a steep edge they take in its tail.", "The rest of the states lies in shells that aren't named, such as most elements' outer s, or in no orbital, as between the atoms. Most metals' empty p shells aren't projected on, so their neighbours' counts and shares take in part of that weight.", "The remaining notes are on the crystal's structure and ground state.", "The crystal lies 23 meV per atom above another structure of this formula, one built by analogy with a form of Hf₂Se₃, in space group Cc."], "structure": {"cell": {"a": 6.134, "b": 3.445, "c": 8.722, "beta": 103.82}, "sites": [["Ti", "2e", 0.1355, 0.25, 0.1535], ["Ti", "2e", 0.2756, 0.25, 0.5016], ["S", "2e", 0.5199, 0.25, 0.3248], ["S", "2e", 0.7551, 0.25, 0.0019], ["S", "2e", 0.9683, 0.25, 0.6606]], "relaxed_in": "r²SCAN", "starting_structure": "a calculated one from the Alexandria database"}, "values": {"filled_shells": {"Ti 3d": {"electrons_per_atom": 2.8, "centre_eV": -3.13, "lower_mark_eV": null, "upper_mark_eV": -0.3}, "S 3p": {"electrons_per_atom": 4.6, "centre_eV": -4.19, "lower_mark_eV": -6.0, "upper_mark_eV": -2.6}}, "states_at_the_fermi_level_per_eV_per_atom": 0.28, "mean_states_per_eV_per_atom_in_ranges_from_the_fermi_level": {"−1.5 to 0 eV": 0.27, "−0.3 to 0 eV": 0.44, "0 to 0.3 eV": 0.61, "0 to 1.5 eV": 0.97}, "shares_at_the_fermi_level_percent": {"Ti 3d": 85, "S 3p": 10, "the rest": 5}, "states_at_the_fermi_level_per_eV_per_atom_of_its_element": {"Ti 3d": 0.6, "S 3p": 0.048}}, "ground_state": {"method": "r²SCAN", "program": "our DFT code", "energy_above_hull_meV_per_atom": 23, "magnetic_order": "none"}, "notes_on_the_results": {"notes": ["Part of Ti 3d lies far down, among the s bands, which pull its lower mark down to −8.1 eV, so that isn't given as a value.", "Within 1.5 eV of the Fermi level the density of states, per eV and atom and averaged over about 0.1 eV, is highest (1.32) at +1.30 eV. Unaveraged, it is under 0.002, as in a gap or a very light band, from about −1.41 to −1.06 eV."]}, "run_times": {"this_property": ["Our DFT code, r²SCAN single point with density of states (10 atoms, 300 k-points, 1,672-point k-mesh for the density of states): 25 s on 16 vCPUs (AMD EPYC)."]}}